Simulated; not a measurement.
{"formula": "Ba2Ir2InSn3", "space_group": "Cm", "property": "surface energy and work function", "of": {"face": "(0 1 0)", "termination": "Ba2Ir2InSn3, with Ba2Ir2InSn3 at 2.21 Å beneath it as cut"}, "method": {"name": "r²SCAN on a slab", "program": "dft", "known_error": "In our r²SCAN tests, work functions were 0.2 eV too low on average and up to 0.7 (37 faces of 16 crystals), and five elements' mean surface energies within 21% of measurement; compounds' are untested."}, "notes": ["The surface stress is rough: in our test on one face of a metal, it went from 0.8 to 1.9 N/m with the mesh and the thickness.", "The slab is bare and stoichiometric. A learned potential (PET-OMat) chose its cut and starting positions, from which r²SCAN relaxed it. A reconstruction may have been missed, and no other thickness was tried.", "The values leave out spin–orbit coupling."], "structure": {"cell": {"a": 12.491, "b": 4.422, "c": 7.753, "beta": 90.25}, "sites": [["Ba", "2a", 0, 0, 0], ["Ba", "2a", 0.1048, 0, 0.5031], ["Ir", "2a", 0.271, 0, 0.9985], ["Ir", "2a", 0.8311, 0, 0.5092], ["In", "2a", 0.3868, 0, 0.3053], ["Sn", "2a", 0.3843, 0, 0.6958], ["Sn", "2a", 0.7177, 0, 0.809], ["Sn", "2a", 0.7231, 0, 0.2009]], "relaxed_in": "r²SCAN", "starting_structure": "a calculated one from the Open Quantum Materials Database", "slab": {"atoms": 40, "thickness_A": 11.1, "surface_cell": {"a": 7.75, "b": 12.49, "gamma": 89.8}}}, "values": {"surface_energy_J_per_m2": 0.96, "work_function_eV": 3.73, "tensile_surface_stress_averaged_over_directions_N_per_m": 1.0, "outer_atoms_move_out_from_slab_middle_A": {"Ba": -0.02, "Ir": -0.25, "In": 0.23, "Sn": 0.12}}, "ground_state": {"method": "r²SCAN", "program": "dft", "energy_above_hull_meV_per_atom": 4, "magnetic_order": "none"}, "notes_on_the_results": {"notes": ["The cut breaks 12.4 Ba–Sn (3.53 to 3.88 Å), 6.2 Ir–Sn (2.72 to 2.78 Å), 4.1 Ba–In (3.54 to 3.82 Å), 4.1 Ba–Ir (3.59 to 3.62 Å), 2.1 In–Sn (3.12 Å), 2.1 Ir–In (2.81 Å) and 2.1 Sn–Sn (3.16 Å) bonds per nm², for the two new faces together."]}, "run_times": {"this_property": ["The learned potential PET-OMat, first guess at the structure, which DFT may not use (8 atoms): 10 s on 4 vCPUs (AMD EPYC).", "The learned potential PET-OMat, screening and relaxations of candidate slabs, 3 runs (at most 112 atoms): from 51 s (1 face) to 3.9 min (13 faces) on 16 vCPUs (AMD EPYC), summing to 5.6 min.", "r²SCAN relaxation in a fixed cell, 5 runs (cell with vacuum): from 25 s (16 atoms, 81 k-points, 5 steps) to 4.3 min (48 atoms, 25 k-points, 5 steps) on 16 vCPUs, summing to 9.2 min.", "r²SCAN single point, 9 runs: from 27 s (8 atoms, 1,001 k-points) to 3.4 min (48 atoms, 49 k-points, cell with vacuum) on 16 vCPUs, summing to 13 min.", "Together these used 7.4 vCPU-hours.", "These runs were for 5 cuts of its faces together."]}}